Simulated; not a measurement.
{"formula": "NiFe2Se4", "space_group": "Cm", "property": "relaxed structure and formation energy", "method": {"name": "r²SCAN", "program": "dft", "known_error": "On magnetic metals in our tests, it missed measured formation enthalpies by 0.08 eV per atom and volumes by 2% on average. Its competing phases and elements may have used any of our builds. Put on one zero, their energies agreed within 0.13 meV per atom in nine of ten, but about one magnetic run in fifty ended in another state."}, "notes": ["A learned potential took the relaxation's first steps, and DFT finished it. No distortion of lower symmetry was looked for, except any that an order of spins or orbitals brings, so the crystal may be unstable against one.", "The hull is built from a list of measured and predicted phases of these elements, in the same method. Most of those were relaxed by a learned potential and then loosely by DFT, which in a few left the potential's cell as it was.", "In our tests the cohesive energies of 22 transition metals missed by 0.4 eV per atom on average, and a compound carries its elements' errors in proportion.", "The states at the Fermi level are averaged over about 0.1 eV.", "A label such as Fe1 counts that element's sites, in the structure's order.", "The formation energy is relative to ferromagnetic fcc Ni, ferromagnetic bcc Fe and trigonal Se.", "Without a U, r²SCAN can turn an insulating sulfide or selenide with moments into a metal, as r²SCAN did GaV₄S₈ in our tests, though most such metals had no gap in HSE06 either.", "r²SCAN can give a metal moments that are too large, or that the real one lacks, and can choose the wrong order."], "values": {"formation_energy_eV_per_atom": -0.319, "energy_above_hull_meV_per_atom": 84, "cohesive_energy_eV_per_atom": 3.76, "band_gap_eV": 0.0, "states_at_fermi_level_per_eV_per_atom": 0.45, "unenhanced_sommerfeld_coefficient_mJ_per_K2_per_mol_of_atoms": 1.05, "density_g_per_cm3": 6.23, "volume_Å3_per_atom": 18.5, "magnetic_order": "ferrimagnetic", "kind_of_order_is_decided_in_this_method": true, "net_moment_μB_per_formula_unit": 1.73, "dimensions_of_bonding": 3, "is_polar": true, "nearest_neighbours_Å": {"Fe–Se": 2.46, "Ni–Se": 2.48}, "neighbours": {"Ni": "6 Se (2 at 2.48, 2 at 2.52 and 2 at 2.56 Å) [NiSe₆ octahedron, angles 82 to 96°]", "Fe1 and Fe2": "6 Se at 2.46 to 2.64 Å [FeSe₆ octahedron, angles 79 to 98°]", "Se1": "3 Fe (2 at 2.47 and 1 at 2.49 Å) and 1 Ni at 2.52 Å", "Se2": "2 Fe at 2.46 and 2.49 Å and 2 Ni at 2.48 Å", "Se3": "2 Ni at 2.56 Å and 3 Fe (2 at 2.57 and 1 at 2.61 Å)", "Se4": "1 Ni at 2.52 Å and 4 Fe (2 at 2.58 and 2 at 2.64 Å)"}, "shortest_distances_of_other_pairs_Å": {"Ni–Fe": 3.01, "Fe–Fe": 3.03, "Ni–Ni": 3.6}, "lowest_mixture_of_other_formulas": [{"formula": "Fe4Se5", "space_group": "P4/n", "share_of_atoms": 0.643, "formation_energy_eV_per_atom": -0.429, "structure_is_from": "our own calculations"}, {"formula": "Ni3Se4", "space_group": "Fd-3m", "share_of_atoms": 0.25, "formation_energy_eV_per_atom": -0.368, "structure_is_from": "the Materials Project"}, {"formula": "NiSe2", "space_group": "Pa-3", "share_of_atoms": 0.107, "formation_energy_eV_per_atom": -0.325, "structure_is_from": "the Materials Project"}], "energy_above_that_mixture_meV_per_atom": 84}, "structure": {"cell": {"a": 12.952, "b": 3.602, "c": 6.238, "beta": 117.1}, "sites": [["Ni", "2a", 0, 0, 0], ["Fe", "2a", 0.2603, 0, 0.2873], ["Fe", "2a", 0.5217, 0, 0.5807], ["Se", "2a", 0.1474, 0, 0.8402], ["Se", "2a", 0.3771, 0, 0.7337], ["Se", "2a", 0.6221, 0, 0.3005], ["Se", "2a", 0.8958, 0, 0.2561]], "relaxed_in": "r²SCAN", "before_relaxation": {"source": "a calculated one from the Alexandria database", "space_group": "Cm", "cell": {"a": 12.156, "b": 3.58, "c": 6.228, "beta": 119.92}, "sites": [["Ni", "2a", 0, 0, 0], ["Fe", "2a", 0.2589, 0, 0.2823], ["Fe", "2a", 0.5201, 0, 0.5627], ["Se", "2a", 0.1382, 0, 0.8238], ["Se", "2a", 0.3821, 0, 0.7319], ["Se", "2a", 0.6271, 0, 0.3169], ["Se", "2a", 0.8966, 0, 0.2593]]}}, "notes_on_the_results": {"notes": ["Through its 6 Se, Ni shares a face with 1 Fe, edges with 2 Ni and 4 Fe, and corners with 6 Fe. Through its 6 Se, Fe1 shares faces with 1 Ni and 1 Fe, edges with 2 Fe, and corners with 6 Ni and 6 Fe (Fe–Se–Fe 126 to 128°). Through its 6 Se, Fe2 shares a face with 1 Fe, edges with 4 Ni and 2 Fe, and corners with 6 Fe (Fe–Se–Fe 126 to 128°).", "Another structure of this formula, one from the Materials Project in space group C2/m, lies 13 meV per atom above the crystal."]}, "run_times": {"relaxation_and_ground_state": ["The learned potential PET-OMat, first guess at the structure, which DFT may not use (7 atoms): 7 s on 4 vCPUs (AMD EPYC).", "r²SCAN single point, 4 runs (7 atoms, spin-polarised): from 78 s (96 k-points) to 12 min (240 k-points, light settings) on 4 vCPUs (Intel Xeon), summing to 26 min.", "r²SCAN relaxation, 9 runs (spin-polarised): from 22 s (7 atoms, 288 k-points, 5 steps) to 3.0 min (14 atoms, 150 k-points, 10 steps) on 16 vCPUs (Intel Xeon), summing to 11 min.", "r²SCAN single point, 14 runs (7 atoms, light settings): from 23 s (240 k-points) to 82 s (288 k-points, spin-polarised) on 4 vCPUs (Intel Xeon), summing to 10 min.", "r²SCAN single point, 30 runs (spin-polarised): from 10 s (7 atoms, 360 k-points, light settings) to 47 s (14 atoms, 144 k-points, light settings) on 16 vCPUs (Intel Xeon), summing to 12 min.", "r²SCAN single point with band energies (7 atoms, 768 k-points, bands at 464 k-points, spin-polarised): 37 s on 16 vCPUs (Intel Xeon).", "Together these used 8.5 vCPU-hours."]}}